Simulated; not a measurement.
{"formula": "BaB2C2", "space_group": "I4/mcm", "property": "lattice thermal conductivity", "of": {"temperature_K": 600}, "method": {"name": "the phonons' Boltzmann equation with three-phonon, four-phonon and isotope scattering, and wave-like tunnelling between branches, on forces from r²SCAN", "program": "The DFT code, phono3py 4.13 and FourPhonon 1.3, with our own scripts for the force constants", "known_error": "In our test of r²SCAN near 300 K on 44 crystals that are bonded in three dimensions, it lay typically 13% above single crystals' measured values and 50% above polycrystals', and one in ten was off by a factor of 2."}, "notes": ["The conductivity is a mean over directions, for the perfect lattice as it is at 0 K, whether or not that survives to this temperature.", "The force constants were fitted to the forces in 82 randomly displaced supercells, without the long-range forces of Born charges, for which the crystal's gap in r²SCAN is too narrow.", "The strongest bonds set the cubic forces' share, which says little of a loosely held atom.", "The carriers' medians are weighted by the heat that each mode carries, and that of the free path needn't be the product of the other two. These medians follow whichever modes still carry the heat, so more scattering can raise them.", "The carriers' speed along a direction is only its part that way, and the figures that name no direction are of the mean.", "Branches are counted from the lowest at each wavevector.", "The phonons' mesh has 810 wavevectors, and a listed mode's share of the heat is that of all its equivalent wavevectors together. The modes nearest Γ also stand for the longer waves that the mesh misses, so their shares, and those of the lowest frequencies, depend on the mesh. The four-phonon rates are sampled at random, so the lifetime and share of a mode that is scattered mostly that way can be far off.", "Tunnelling between branches is in the conductivity, and is left out of the shares of the heat and of the medians.", "The grains' walls are taken to scatter every phonon. The values by axis within one grain include tunnelling.", "The crystal is taken as perfectly ordered, and any mixing of its elements on one kind of site, as in a solid solution, would usually lower the conductivity, and greatly if their masses differ widely.", "Wavevectors q are in the reciprocal axes of the conventional cell."], "caution": "The crystal's structure or ground state is in some doubt; see the notes after the results.", "values": {"conductivity_W_per_m_K": 17, "conductivity_by_axis_W_per_m_K": {"a": 22, "b": 22, "c": 6.8}, "isotopically_pure_conductivity_W_per_m_K": 18, "conductivity_in_100_nm_grains_W_per_m_K": 14, "conductivity_by_axis_within_one_100_nm_grain_W_per_m_K": {"a": 18, "b": 18, "c": 4.1}, "frequency_below_which_heat_is_carried_in_100_nm_grains_cm-1": {"50%": 358, "90%": 684}, "percent_of_heat_by_the_lowest_three_branches_in_100_nm_grains": 19, "lattice_thermal_diffusivity_mm2_per_s": 6.5, "isochoric_heat_capacity_MJ_per_m3_K": 2.58, "heat_carriers": {"median_free_path_nm": 12, "median_speed_km_per_s": 6.5, "median_lifetime_ps": 1.5, "percent_of_heat_capacity_that_carries_half_the_heat": 7.4}, "heat_carriers_along_the_best_direction": {"median_speed_km_per_s": 6.5, "median_lifetime_ps": 1.4, "percent_of_heat_capacity_that_carries_half_the_heat": 3.3}, "heat_carriers_along_the_worst_direction": {"median_speed_km_per_s": 2.5, "median_lifetime_ps": 17, "percent_of_heat_capacity_that_carries_half_the_heat": 0.39}, "frequency_below_which_heat_is_carried_cm-1": {"50%": 298, "90%": 675}, "percent_of_heat_by_frequency_cm-1": {"0 to 100": 29, "100 to 200": 4, "200 to 300": 19, "300 to 400": 9, "400 to 500": 15, "500 to 600": 4, "600 to 700": 13, "700 to 800": 3, "over 800": 4}, "percent_of_heat_by_branch": {"1": 9, "2": 10, "3": 10, "4": 1, "5": 2, "6": 2, "7 to 30": 67}, "modes_that_carry_the_most_heat": [{"branch": 3, "at": "q = (1/9, 0, 0)", "equivalent_wavevectors": 4, "frequency_cm-1": 51, "speed_km_per_s": 5.7, "lifetime_ps": 39, "percent_of_heat": 2.1}, {"branch": 3, "at": "q = (0, 0, 1/5)", "equivalent_wavevectors": 2, "frequency_cm-1": 44, "speed_km_per_s": 5.7, "lifetime_ps": 66, "percent_of_heat": 2.0}, {"branch": 3, "at": "q = (1/9, 0, 1/5)", "equivalent_wavevectors": 8, "frequency_cm-1": 60, "speed_km_per_s": 5.0, "lifetime_ps": 26, "percent_of_heat": 1.9}, {"branch": 1, "at": "q = (1/9, 0, 1/5)", "equivalent_wavevectors": 8, "frequency_cm-1": 43, "speed_km_per_s": 3.8, "lifetime_ps": 40, "percent_of_heat": 1.7}, {"branch": 9, "at": "q = (1/3, 1/9, 4/5)", "equivalent_wavevectors": 16, "frequency_cm-1": 263, "speed_km_per_s": 8.9, "lifetime_ps": 3.7, "percent_of_heat": 1.2}, {"branch": 2, "at": "q = (1/9, 0, 1/5)", "equivalent_wavevectors": 8, "frequency_cm-1": 46, "speed_km_per_s": 4.5, "lifetime_ps": 17, "percent_of_heat": 1.0}, {"branch": 9, "at": "q = (1/3, 1/9, 3/5)", "equivalent_wavevectors": 16, "frequency_cm-1": 263, "speed_km_per_s": 8.8, "lifetime_ps": 3.2, "percent_of_heat": 1.0}, {"branch": 2, "at": "q = (1/9, 0, 0)", "equivalent_wavevectors": 4, "frequency_cm-1": 39, "speed_km_per_s": 5.2, "lifetime_ps": 21, "percent_of_heat": 0.9}], "heat_capacity_weighted_anharmonic_linewidth_percent_of_frequency": 1.5, "cubic_forces_at_classical_thermal_displacements_percent_of_harmonic": 18, "four_phonon_percent_of_heat_carrying_phonons_scattering": 15, "tunnelling_percent_of_conductivity": 2}, "structure": {"cell": {"a": 5.424, "c": 9.043}, "sites": [["Ba", "4a", 0, 0, 0.25], ["B", "8h", 0.1403, 0.6403, 0], ["C", "8h", 0.3425, 0.8425, 0]], "relaxed_in": "r²SCAN", "starting_structure": "a calculated one from the Open Quantum Materials Database"}, "ground_state": {"method": "r²SCAN", "program": "dft", "energy_above_hull_meV_per_atom": 29, "magnetic_order": "none"}, "notes_on_the_results": {"notes": ["The conductivity would be 23% higher without four-phonon scattering, and 2% lower in the relaxation-time approximation.", "Our own correction for the longest sound waves, which phono3py's mesh samples poorly, gives 5% of the conductivity.", "By the fitted force constants, the lowest optical mode at Γ is 83 cm⁻¹, moving the atoms mostly perpendicular to c, with 89% of its kinetic energy on Ba; and the lowest mode of the waves that double the cell, at q = (1/2, 1/2, 0), is 70 cm⁻¹, moving the atoms mostly perpendicular to c, with 100% of its kinetic energy on Ba. A mode can be low because its atoms are heavy, so these shares needn't show which atom is held most loosely.", "A separate calculation of its harmonic spectrum, by frozen waves, found no imaginary mode at its own wavevectors.", "The remaining notes are on the crystal's structure and ground state.", "In r²SCAN, a gap as narrow as this crystal's is often half the real one, or less."]}, "run_times": {"this_property": ["Drawing of randomly displaced supercells: 1 s on 4 vCPUs (AMD EPYC).", "r²SCAN single point, 86 runs: from 7 s (30 atoms, 45 k-points) to 40 s (50 atoms, 50 k-points) on 16 vCPUs, summing to 24 min.", "phono3py and FourPhonon, phonon Boltzmann transport with three-phonon scattering and randomly sampled four-phonon processes, after a fit of force constants to given forces (10 atoms, 810 three-phonon q-points): 2.6 min on 16 vCPUs (AMD EPYC).", "Together these used 7.0 vCPU-hours."]}}